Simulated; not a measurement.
{"step": "MoI4* + H* → MoI3* + HI*", "face": "hexagonal MoSi₂(10-11)", "about": "Part of a network of reactions for the thermal atomic layer deposition of MoSi2 on itself. The slab was cut from the crystal at rev-vdW-DF2's lattice (a = 4.612, c = 6.600 Å), and is 6.8 Å thick, with its lowest 45% of atoms held and Si outermost. In rev-vdW-DF2 it had the lowest surface energy, by only 0.7%, of 24 endings of 6 low-index faces that aren't polar, each in its smallest cell, at chemical potentials midway between those of the film's equilibria with its two neighbouring solids. In rev-vdW-DF2's tests of this slab with Cl, CO and an adatom, a finer k-mesh than the energies' moved an energy of adsorption by up to 0.02 eV (1.5%), a wider cell (where the site was the same) by 0.02 eV (1.3%), and more held layers by 0.03 eV (2.0%), where the percentages are of those energies' mean size. The solid MoSi2 of a cycle's reactions is the usual form, against which this one's static energy is +0.028 eV an atom in rev-vdW-DF2. The film is taken to be this form of the crystal, though it may grow in another, or be amorphous.", "method": "Plane-wave PAW DFT in our DFT code. rev-vdW-DF2 made the structures and vibrations, from starts that learned potentials proposed, and r²SCAN+rVV10, optB88-vdW and RPBE are single points on those structures. optB88-vdW is close kin to rev-vdW-DF2, so their agreement shows little, and RPBE has no dispersion, so it binds large fragments too weakly. A star marks what is adsorbed. Each fragment is alone in its cell on a clean face, where a film that grows is crowded and rough. Energies are electronic, with no zero-point energy unless they say so. The slab is Mo18Si42, with its lowest 27 atoms held, in a cell of 1.07 nm² by 25 Å, with a dipole correction. Its k-mesh is 2×2 shifted for structures and 3×3 for energies, which are extrapolated from a Gaussian smearing of 0.2 eV. Each energy had a search for lower electronic states. rev-vdW-DF2's also tested for a magnet, and the other methods have spin only where it found one. Wavenumbers are with the slab held still, so by the reduced mass the stretch of a bond to one of its atoms is too low, by up to about half where that atom is much the lighter. Reactants and products are each at their lowest found, and apart, from runs that aren't among those timed here. For a metal complex that any cycle doses, a whole silane, H2, O2, O3 and N2O, that is only among the forms in which it lands from the gas. Atoms count as bonded within 1.22 times the sum of their covalent radii plus 0.1 Å, and hollows of different stacking aren't told apart.", "search": "The learned potential PET-MAD began 36 scans and 80 guesses with the bonds half made, and refined the lowest, which it also tried at 24 other places. Another learned potential climbed from 32 copies of the lowest tops. DFT tried 4 of the lowest paths, and a lower one may exist. Moves between sites and conformers are taken to be faster than the step. One calculator jumped between all these structures, which is the likely cause of any warning on its trajectory's energy.", "known_errors": ["Against 15 barriers of small molecules on Ru, Rh, Ir and NiAl, derived from measurements (three are those of functionals that match molecular beams, one of them RPBE), the mean absolute error was 0.41 eV (46% of the mean size) in rev-vdW-DF2, 0.50 (55%) in r²SCAN+rVV10, 0.35 (39%) in optB88-vdW and 0.16 (18%) in RPBE. On average rev-vdW-DF2 put the 7 from the gas 0.56 eV (77%) too low, the 5 splittings on the surface 0.29 eV (31%) too low and the 3 recombinations 0.28 eV (22%) too high. In rev-vdW-DF2, 29 differences between them of over 0.2 eV (0.87 on average) were 58% off, and 86% had the right sign. So rev-vdW-DF2 missed our pass mark (0.2 eV and 25%, with differences under 50% off and 85% right in sign). RPBE met it. Trends between faces are barely tested. No measured case had a halogen, a precursor or a large ligand, or was on Mo or a silicide.", "In all 26 whole reactions that were checked against tabulated enthalpies (of metal halides, carbonyls and RuO₄), all four methods put the way from the gaseous precursor to the film too far uphill, by a mean 1.6 to 1.9 eV a molecule (47% to 57% of the mean size). Their spread doesn't show this error, and how it's shared among the steps is unknown.", "A random 162 steps were searched again on PET-MAD alone, about three times as hard and from another seed. In rev-vdW-DF2 its top was over 0.1 eV lower (about 14% of a typical barrier) in 24, and that much higher in 11. Only 10 of the lower ones were converged saddles that lead to the products, and those were at most 0.5 eV lower.", "As a test of the program alone, VASP made r²SCAN+rVV10 single points on the same structures for 1099 steps of smaller fragments without spin. Its barriers differed from our DFT code's by a mean 0.004 eV (0.6% of their mean size), and by at most 0.03."], "outcome": "On the lowest proposed path DFT couldn't converge this step's saddle, so the barrier is only an estimate, which may be too high or too low. The top is no stationary point: DFT relaxed it with its reacting coordinates held where PET-MAD's path was highest, and with springs on any other bond within the adsorbate that was about to part. ", "reaction_energy_eV": {"rev-vdW-DF2": 1.15, "r²SCAN+rVV10": 1.27, "optB88-vdW": 1.02, "RPBE": 0.81, "range": "0.46 eV, 43% of their mean size (0.25 eV without RPBE)", "signs": "agree"}, "in_rev-vdW-DF2": {"apart": {"MoI4*": "Mo to 1 Mo and 3 Si; I to 2 Si (×2); I to 1 Mo and 1 Si", "H*": "H to 1 Mo and 1 Si", "MoI3*": "Mo to 2 Mo and 4 Si; I to 1 Si (×2); I to 1 Mo and 2 Si", "HI*": "no bond to the slab"}, "at_the_top": {"bonds_to_the_slab_Å": {"Mo1–Si(s)": [2.31, 2.33, 2.44], "Mo1–Mo(s)": [2.89, 3.43], "I3–Si(s)": [2.66, 3.07], "I5–Si(s)": [2.7, 2.86]}, "own_bonds_Å": {"Mo1–I2": 2.77, "Mo1–I3": 3.27, "Mo1–I5": 3.06, "I4–H6": 1.65}, "bader_charge_e": -0.79, "bader_charges_e": {"Mo1": 0.28, "I2": -0.41, "I3": -0.32, "I4": -0.04, "I5": -0.3, "H6": -0.0}, "work_function_eV": {"clean": 5.07, "with_it": 5.19}, "d_band_centre_of_the_bonded_atoms_when_clean_eV": -0.2, "largest_move_of_a_slab_atom_Å": 0.42, "wavenumbers_cm-1": "27i 22 26 33 37 42 54 70 72 98 105 113 164 171 218 243 253 1886", "structure_Å": "Mo1 0.00 0.00 0.91; I2 -0.06 -0.98 3.50; I3 -2.14 2.22 2.00; I4 3.90 -1.78 2.91; I5 1.68 2.25 2.12; H6 2.28 -1.57 3.13; Mo(s) -0.90 -0.91 -2.27; Mo(s) 1.97 -0.43 -1.16; Si(s) 0.06 1.36 -1.12; Si(s) -2.17 -0.16 0.05; Si(s) -0.13 -2.14 0.05; Si(s) -3.00 2.39 -0.52; Si(s) 1.19 3.59 -0.16; Si(s) 3.31 1.48 -0.09"}}, "notes": ["Past the top further bonds part, to give MoI2* + HI* + I*, so the path doesn't end at the equation's products, and any backward rate follows only from detailed balance."], "doubts": ["Some of these results are doubtful; see the notes after them."], "notes_on_the_results": {"doubts": ["MoI4* moves an atom of the slab by 1.04 Å, so it doesn't simply lie on the face as that was cut.", "MoI3* moves an atom of the slab by 1.04 Å, so it doesn't simply lie on the face as that was cut."]}, "run_times": ["a search for a fragment's poses with the learned potential PET-MAD (65 atoms): 976 s on 16 vCPUs (AMD EPYC).", "a search for a step's saddles with the learned potential PET-MAD (66 atoms): 3,840 s on 16 vCPUs (Intel Xeon).", "rev-vdW-DF2 search for a saddle and its ends in our DFT code, with the learned potential PET-MAD choosing the steps (66 atoms): 4,110 s on 16 vCPUs (AMD EPYC).", "rev-vdW-DF2 relaxation of a slab in our DFT code (60 atoms): 35 s on 16 vCPUs (Intel Xeon).", "rev-vdW-DF2 single point on a slab in our DFT code, with a search for lower electronic states, 3 runs (60 to 66 atoms): 21 to 355 s each on 16 vCPUs (AMD EPYC, Intel Xeon).", "r²SCAN+rVV10 single point on a slab in our DFT code, with a search for lower electronic states, 2 runs (60 to 66 atoms): 62 to 94 s each on 16 vCPUs (AMD EPYC, Intel Xeon).", "optB88-vdW single point on a slab in our DFT code, with a search for lower electronic states, 2 runs (60 to 66 atoms): 38 to 49 s each on 16 vCPUs (AMD EPYC, Intel Xeon).", "RPBE single point on a slab in our DFT code, with a search for lower electronic states, 2 runs (60 to 66 atoms): 24 to 33 s each on 16 vCPUs (AMD EPYC, Intel Xeon).", "searches for saddles and their ends with a learned potential, and not DFT (66 atoms): 47 s on one shared H100.", "rev-vdW-DF2 force constants of an adsorbate by finite differences in our DFT code (66 atoms): 739 s on 16 vCPUs (Intel Xeon)."]}